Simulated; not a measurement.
{"formula": "YAsTe", "space_group": "Pnma", "property": "Seebeck coefficient against doping and temperature", "of": {"carriers": "electrons"}, "method": {"name": "Boltzmann equation at a constant relaxation time, on r²SCAN's bands with spin–orbit coupling and without rVV10", "program": "The DFT code and BoltzTraP2 26.3.1", "known_error": "In our tests on six undoped semimetals at 300 K, it had the wrong sign in four, and missed the measured coefficients by 9 to 177 μV/K. In later tests with the DFT code on ScAs and WSi₂, whose bands overlap by over 1 eV, it had the right signs, and missed their small coefficients by up to 7 μV/K. Our only test on a doped crystal whose bands overlap by over 0.1 eV in r²SCAN was Cu₃SbSe₄, which is really a semiconductor, and there it missed measured coefficients by up to 340 μV/K. Our checks add no k-points between the lines that a note describes, so a value can occasionally be off by several times what they show, above all where many bands cross near an edge, as in a supercell."}, "notes": ["Each mass is that of one parabolic band with as many electrons and the same conductivity or Seebeck coefficient. Those are of the electrons alone, and count the undoped crystal's own among them.", "While one sign of carrier conducts, the coefficient depends on how the relaxation time changes with energy, and not on its length. The second set of values has scattering in proportion to the density of states, which in doped crystals missed measurements by more, nearly always falling short, and sometimes had the wrong sign. Among undoped semimetals it had the measured sign in CoSi, NbP, NbAs, TaAs and ScAs, but on r²SCAN's bands not in Fe₂VAl.", "Doping only moves the Fermi level in the static crystal's bands, which is crude at 10²¹ per cm³. Phonon drag and polarons are left out, and whether the crystal can be so doped or so heated isn't calculated."], "caution": "Some of these results are doubtful; see the notes after them.", "values": {"net_doping_per_cm3": [1e+18, 1e+19, 1e+20, 1e+21], "seebeck_coefficient_microvolt_per_K": {"300 K": [-5, -5, -8, -21], "600 K": [-23, -23, -27, -40], "900 K": [-39, -40, -42, -57]}, "seebeck_coefficient_with_scattering_by_density_of_states_microvolt_per_K": {"300 K": [-72, -73, -78, -18], "600 K": [-91, -91, -90, -33], "900 K": [-91, -91, -89, -42]}, "seebeck_coefficient_by_axis_microvolt_per_K": {"a": {"300 K": [54, 54, 57, 25], "600 K": [77, 77, 80, 67], "900 K": [90, 90, 93, 101]}, "b": {"300 K": [-19, -20, -22, -22], "600 K": [-46, -46, -48, -42], "900 K": [-64, -64, -65, -58]}, "c": {"300 K": [1, 0, -2, -22], "600 K": [-9, -9, -13, -46], "900 K": [-23, -23, -29, -71]}}, "conductivity_over_relaxation_time_1e18_per_ohm_m_s": {"300 K": [64, 64, 65, 110], "600 K": [71, 71, 72, 110], "900 K": [80, 80, 82, 120]}, "conductivity_over_relaxation_time_by_axis_1e18_per_ohm_m_s": {"a": {"300 K": [25, 25, 23, 8.2], "600 K": [24, 23, 22, 8.9], "900 K": [23, 23, 21, 10]}, "b": {"300 K": [120, 120, 120, 260], "600 K": [140, 140, 140, 260], "900 K": [160, 160, 160, 260]}, "c": {"300 K": [47, 47, 47, 77], "600 K": [52, 52, 53, 79], "900 K": [60, 60, 61, 87]}}, "undoped_seebeck_coefficient_microvolt_per_K": {"300 K": -5, "600 K": -23, "900 K": -39}, "undoped_seebeck_coefficient_with_scattering_by_density_of_states_microvolt_per_K": {"300 K": -72, "600 K": -91, "900 K": -91}, "undoped_seebeck_coefficient_by_axis_microvolt_per_K": {"a": {"300 K": 54, "600 K": 76, "900 K": 90}, "b": {"300 K": -19, "600 K": -46, "900 K": -64}, "c": {"300 K": 1, "600 K": -9, "900 K": -23}}, "undoped_conductivity_over_relaxation_time_1e18_per_ohm_m_s": {"300 K": 64, "600 K": 71, "900 K": 80}, "undoped_conductivity_over_relaxation_time_by_axis_1e18_per_ohm_m_s": {"a": {"300 K": 25, "600 K": 24, "900 K": 23}, "b": {"300 K": 120, "600 K": 140, "900 K": 160}, "c": {"300 K": 47, "600 K": 52, "900 K": 60}}, "undoped_carriers_of_each_sign_per_cm3": {"300 K": 3.7e+20, "600 K": 4.3e+20, "900 K": 5.2e+20}, "fermi_level_above_the_conduction_band_bottom_eV": {"300 K": [0.29, 0.29, 0.3, 0.48], "600 K": [0.3, 0.3, 0.31, 0.48], "900 K": [0.32, 0.32, 0.33, 0.49]}, "conductivity_mass_in_electron_masses": {"300 K": [0.19, 0.19, 0.2, 0.25], "600 K": [0.21, 0.21, 0.21, 0.25], "900 K": [0.22, 0.22, 0.22, 0.26]}, "seebeck_mass_in_electron_masses": {"300 K": [0.51, 0.51, 0.53, 0.7], "600 K": [0.6, 0.6, 0.61, 0.73], "900 K": [0.65, 0.65, 0.66, 0.77]}, "highest_power_factor_over_relaxation_time_1e10_W_per_m_K2_s": {"300 K": 6.7, "600 K": 19, "900 K": 39}, "doping_at_that_power_factor_per_cm3": {"300 K": 7e+20, "600 K": 1e+21, "900 K": 1e+21}, "seebeck_coefficient_at_that_power_factor_microvolt_per_K": {"300 K": -27, "600 K": -40, "900 K": -57}, "overlap_of_these_bands_eV": 0.35}, "structure": {"cell": {"a": 18.234, "b": 4.044, "c": 4.107}, "sites": [["Y", "4c", 0.1292, 0.25, 0.226], ["As", "4c", 0.0033, 0.25, 0.6982], ["Te", "4c", 0.3123, 0.25, 0.2281]], "relaxed_in": "r²SCAN+rVV10", "starting_structure": "a calculated one from the Alexandria database"}, "ground_state": {"method": "r²SCAN+rVV10", "program": "dft", "energy_above_hull_meV_per_atom": 36, "magnetic_order": "none"}, "notes_on_the_results": {"notes": ["The undoped crystal's own electrons and holes change the coefficient by 10 μV/K or more up to 10²⁰ per cm³ at 300 K, up to 10²⁰ at 600 K and up to 10²⁰ at 900 K, and the second set's often at heavier doping and lower temperature too. Those values hang on the overlap, and on giving electrons and holes the same relaxation time. r²SCAN can close a real gap. HSE06 gives these bands no gap.", "The bands have an overlap of 0.35 eV, against an overlap of 0.33 eV without spin–orbit coupling. A narrow gap or an overlap can change much with the method, and these results with it.", "The sums count the calculated bands' states within 1.2 eV of the band edges, with BoltzTraP2's limit on the Fermi function's argument (fd._FD_XMAX) set to 60. For the second set, our script finds the mean squared velocity at each energy in bins of 0.005 meV, on up to eight randomly shifted k-meshes.", "BoltzTraP2 interpolated the bands from 2,772 k-points that symmetry leaves distinct, and misses further points near the edges by about 2 meV. The crystal's lattice planes lie up to 18.2 Å apart, so each k-point near a band edge was put on a line of 16 across the zone, at right angles to those planes. As a check, the sums were repeated with lines of half as many, and with a Fourier series that is smoother from one line to the next, and on a coarser mesh of the interpolated bands, each time with other random shifts. That changes the given tables of Seebeck coefficients and conductivities by 3% or less, with a coefficient's size taken as at least 86 μV/K and at most 500.", "If the real crystal has a gap, even HSE06 may leave it too narrow or closed, since the structure was relaxed without one, which can move the bonds that set it.", "The undoped values hang on the overlap, and the coefficient above all on the assumption that electrons and holes have the same relaxation time.", "The values without an axis are for grains of all orientations side by side. It can conduct under 5% as well along a as it does at best, so the coefficient there is of little use, and a few carriers of the other sign can set it.", "The highest power factor is sought among the dopings of 10¹⁷ to 10²¹ per cm³ that give the coefficient the carriers' own sign, and leave the Fermi level within 0.5 eV of the overlap. At 600 and 900 K it is still rising at one of those limits. At 300, 600 and 900 K its coefficient is under 100 μV/K in size, so the carriers' own conduction of heat would leave a poor thermoelectric.", "The remaining notes are on the crystal's structure and ground state.", "The crystal lies 36 meV per atom above another structure of this formula, one built by analogy with a form of DyAsTe, in space group Pnma too but with its atoms arranged differently."]}, "run_times": {"this_property": ["r²SCAN single point, 2 runs (12 atoms): 8 s (30 k-points) and 18 s (128 k-points) on 4 vCPUs (AMD EPYC).", "r²SCAN single point (12 atoms, 288 k-points): 11 s on 16 vCPUs (AMD EPYC).", "r²SCAN single point with band energies, 2 runs (12 atoms, 160 k-points): 15 s (bands at 170 k-points) and 24 s (bands at 452 k-points) on 16 vCPUs (AMD EPYC).", "r²SCAN single point with band energies, 2 runs (12 atoms, 160 k-points): 16 s (bands at 26 k-points) and 20 s (bands at 17 k-points) on 4 vCPUs (AMD EPYC).", "r²SCAN+SOC single point with band energies, 6 runs (12 atoms, 180 k-points): from 31 s (bands at 41 k-points) to 69 s (bands at 125 k-points) on 16 vCPUs (AMD EPYC), summing to 5.8 min.", "r²SCAN+SOC single point with band energies, 9 runs (12 atoms, 180 k-points): from 83 s (bands at 233 k-points) to 3.9 min (bands at 232 k-points) on 16 vCPUs (Intel Xeon), summing to 25 min.", "BoltzTraP2, band interpolation and Boltzmann transport, 4 runs (12 atoms, 12 bands): from 77 s (1,494 irreducible k-points) to 3.5 min (2,772 irreducible k-points) on 4 vCPUs, summing to 9.2 min.", "Together these used 9.2 vCPU-hours."]}}